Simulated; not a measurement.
{"formula": "CsAuBrCl2", "space_group": "I4/mmm", "property": "band gap", "method": {"name": "HSE06, without phonons or spin–orbit coupling, but for the values that name the coupling", "program": "dft", "known_error": "In our one test on a compound with trivalent Cu, Ag or Au, the mixed-valent AgO, HSE06's gap was a few tenths of an eV narrower than the measured one, though it often overstates other metals' gaps between d levels."}, "notes": ["HSE06's band edges were sought on its k-mesh, at points where the ground state's bands lie at or near their edges, and where its own levels pointed to a narrower gap. So a place that symmetry doesn't fix is usually taken from those bands, and is only rough.", "The change that spin–orbit coupling makes to the gap is from HSE06 made self-consistent with it.", "Coordinates of k are in the reciprocal axes of the conventional cell."], "values": {"band_gap_eV": 1.08, "gap_type": "indirect", "valence_top_at": "near k = (0.4, 0, 0)", "conduction_bottom_at": "near k = (0.5, 0, 0.17)", "least_direct_gap_eV": 1.13, "least_direct_gap_at": "near k = (0.47, 0, 0)", "band_gap_with_spin_orbit_eV": 1.08, "least_direct_gap_with_spin_orbit_eV": 1.12}, "structure": {"cell": {"a": 7.409, "c": 11.186}, "sites": [["Cs", "4d", 0, 0.5, 0.25], ["Au", "2a", 0, 0, 0], ["Au", "2b", 0, 0, 0.5], ["Br", "4e", 0, 0, 0.2177], ["Cl", "8h", 0.2763, 0.2763, 0]], "relaxed_in": "r²SCAN+rVV10", "starting_structure": "a calculated one from the Open Quantum Materials Database"}, "ground_state": {"method": "r²SCAN+rVV10", "program": "dft", "energy_above_hull_meV_per_atom": 15, "band_gap_eV": 0.64, "band_gap_with_spin_orbit_eV": 0.63, "magnetic_order": "none"}, "notes_on_the_results": {"notes": ["At their nearest, the two edges' k-points lie 0.13 Å⁻¹ apart.", "In hindsight, the test on AgO probably shows no error of HSE06's."]}, "run_times": {"this_property": ["HSE06 single point with band energies, 2 runs (10 atoms, bands at 3 k-points): 16 s (16 k-points) and 31 s (75 k-points) on 16 vCPUs (Intel Xeon).", "HSE06+SOC single point with band energies (10 atoms, 16 k-points, bands at 3 k-points): 96 s on 16 vCPUs (Intel Xeon).", "Together these used 38 vCPU-minutes."]}}